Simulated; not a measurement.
{"conductor": "Rh (fcc)", "grain_boundary": "asymmetric 35.4° boundary (1 -4 1)/(-11 -4 5) (Σ27)", "guest": "C", "series": ["One C atom in each repeat of the asymmetric 35.4° boundary (1 -4 1)/(-11 -4 5) (Σ27) of Rh (fcc)"], "method_of_the_energies": "Plane-wave PAW DFT in our DFT code, at 0 K, without vibrations or spin–orbit coupling. The periodic cell has 224 atoms, and two boundaries about 17 Å apart, which an inversion makes alike. r²SCAN relaxed its atoms (to 0.015 eV/Å, on a coarser mesh, and without the program's test for saddles) and its third vector. The energies are single points on a mesh of 22 k-points in the whole zone, in a single layer along the normal, with a Gaussian smearing of 0.15 eV extrapolated to none, and with the search for lower electronic states on. Those in PBEsol and RPBE are on r²SCAN's structures, scaled evenly to each method's own bulk volume. The plane waves fade out smoothly around 540 eV in r²SCAN, 510 eV in PBEsol and 510 eV in RPBE. The segregation energy is the cost of moving the guest to the boundary from the perfect crystal, so a negative one favours the boundary. In the perfect crystal the guest has the lowest of 3 forms that r²SCAN relaxed, in holes that a learned potential proposed or in an atom's place. That cell is fixed, and has 144 sites and 72 k-points. Any of the host's atoms that are gained or lost count at the bulk's energy. The clean boundary has the same cutoffs and k-points.", "method_of_the_resistance": "Landauer transmission at zero bias between two semi-infinite perfect crystals, from plane-wave PAW DFT in our DFT code, in r²SCAN, PBEsol and LAK (the meta-GGA of Lebeda, Aschebrock and Kümmel), all on one structure. The junction's potential comes from a slab of 313 atoms, with about 15 Å or more of each crystal, k-points that span 38 Å or more, a Gaussian smearing of 0.1 eV and no search for lower electronic states. Each crystal's potential comes from a bulk run of its own. The plane waves fade out smoothly around 540 eV in r²SCAN, 510 eV in PBEsol and 570 eV in LAK. The conductance per area, G, is averaged over the electrons' energies at 300 K, with the atoms at rest, and is summed over 50 inequivalent k-points in r²SCAN, on a fixed mesh of 12×8. With G₁ and G₂ the perfect crystals' ballistic conductances, the specific resistance is 1/G − (1/G₁ + 1/G₂)/2, a formula that takes the arriving electrons' directions to be randomised. 1 fΩ m² is 10⁻¹⁵ Ω m². The junction is one boundary of the periodic cell, cut midway to the next on each side, and not relaxed again. The program's second, refined self-consistent run was left out.", "structure_found_by": "The clean boundary is the lowest that r²SCAN relaxed after a search on learned potentials. The learned potential PET-MAD relaxed one C atom in each of 166 of the boundary's holes, which gave 129 unlike sites that lie within 4 Å of its plane and beside a disturbed atom. This series takes that potential's three lowest, and others spread evenly over its ranks. This one was number 2 from the lowest, and r²SCAN relaxed it, with no annealing. The guests repeat with the cell.", "tests": "For three lone O and C atoms at such boundaries in Ru and Cu, finer meshes at the boundary changed the segregation energy by at most 0.025 eV (2.5%). A finer sum over k-points, with 15 Å of each crystal in place of 11, changed the added resistance by at most 3% of itself. Thicker grains weren't tested with a guest. Without one, grains about 1.7 times as thick changed the resistance by 7% in MoSi2, by 4% in Cu and by under 2% in seven other conductors. On 15 ordered grain boundaries in 11 conductors, 25 Å of each crystal in the slab changed the resistance by at most 0.5%. As a second code, SIESTA with TBtrans repeated 21 of our smaller general boundaries and faults in PBEsol, on the same structures and by the same formula. Of those, 9 had guests, and all were drawn at random. Our DFT code's whole resistance differed from SIESTA's by a median 0.9%, and by at most 19%.", "lab_check": "We found no usable measurement of what a known amount of an impurity adds to a boundary's resistance. On elemental metals' clean boundaries this method missed its lab check, as in earlier studies, since real polycrystals resisted up to several times as much. These energies haven't been compared with measurements.", "geometry": {"chosen": "At random, from the boundaries with unlike planes on the two sides that fit a small periodic cell, are turned by over 15° and lie over 10° from a symmetric one, leaving out those near Σ3 to Σ11. It stands for a general boundary, but isn't a draw from a real film's.", "lower grain": {"plane": "(1 -4 1)", "along_x": "[1 0 -1]"}, "upper grain": {"plane": "(-11 -4 5)", "along_x": "[1 -4 -1]"}, "disorientation_deg": 35.4, "that_smallest_equivalent_rotation's_axis_from_the_boundary's_normal_deg": 18, "sigma": 27, "largest_strain_of_either_grain_in_the_plane_percent": 0.0, "r²SCAN_lattice_constants_A": [3.801, 3.801, 3.801]}, "guests_per_nm2": 1.09, "segregation_energy_eV": {"r²SCAN": -0.98, "PBEsol": -0.95, "RPBE": -0.82}, "resistance": {"r²SCAN": {"specific_resistance_fOhm_m2": 0.453, "conductance_per_fOhm_m2": 1.139, "perfect_crystal's_ballistic_conductance_per_fOhm_m2": {"lower grain": 2.36, "upper grain": 2.35}, "percent_of_channels_reflected": {"lower grain": 51.8, "upper grain": 51.4}, "percent_that_must_reflect_for_want_of_a_channel_at_the_same_wavevector_of_this_cell": {"lower grain": 5.0, "upper grain": 4.0}, "change_in_the_resistance_on_every_other_k_point_percent": 0.7}, "PBEsol": {"specific_resistance_fOhm_m2": 0.464, "conductance_per_fOhm_m2": 1.122, "perfect_crystal's_ballistic_conductance_per_fOhm_m2": {"lower grain": 2.35, "upper grain": 2.33}, "percent_of_channels_reflected": {"lower grain": 52.2, "upper grain": 51.8}, "percent_that_must_reflect_for_want_of_a_channel_at_the_same_wavevector_of_this_cell": {"lower grain": 5.0, "upper grain": 4.0}, "change_in_the_resistance_on_every_other_k_point_percent": 0.4}, "LAK": {"specific_resistance_fOhm_m2": 0.441, "conductance_per_fOhm_m2": 1.16, "perfect_crystal's_ballistic_conductance_per_fOhm_m2": {"lower grain": 2.39, "upper grain": 2.37}, "percent_of_channels_reflected": {"lower grain": 51.4, "upper grain": 51.0}, "percent_that_must_reflect_for_want_of_a_channel_at_the_same_wavevector_of_this_cell": {"lower grain": 6.0, "upper grain": 5.0}, "change_in_the_resistance_on_every_other_k_point_percent": 0.7}}, "its_range_across_methods_as_percent_of_their_mean": 4.9, "resistivity_that_one_such_boundary_across_a_line_every_10_nm_would_add_uOhm_cm": {"r²SCAN": 4.53, "PBEsol": 4.64, "LAK": 4.41}, "the_clean_boundary": {"r²SCAN_energy_J_m2": 1.65, "specific_resistance_fOhm_m2": {"r²SCAN": 0.445, "PBEsol": 0.456, "LAK": 0.432}}, "added_resistance": {"fOhm_m2": {"r²SCAN": 0.008, "PBEsol": 0.008, "LAK": 0.009}, "as_percent_of_the_clean": {"r²SCAN": 1.8, "PBEsol": 1.7, "LAK": 2.0}, "agreement": "Every method has the resistance rise.", "fOhm_m2_on_every_other_k_point": {"r²SCAN": 0.009, "PBEsol": 0.008, "LAK": 0.01}}, "the_boundary": {"about": "In r²SCAN, against the perfect crystal with as many atoms. An atom is disturbed if its dozen or so nearest neighbours lie, as a root mean square, over 0.27 Å from their places on either side. Those counts, the distances and the holes are of the host's atoms alone. A guest's neighbours reach to 1.25 times its shortest bond to another element, allowing for the atoms' sizes.", "guests": [{"height_over_the_boundary's_plane_A": -1.3, "neighbours_A": [["Rh", 1.97], ["Rh", 1.99], ["Rh", 2.0], ["Rh", 2.0], ["Rh", 2.01]], "Voronoi_volume_A3": 9.6, "Bader_charge_e": -0.54}], "the_guest_in_the_bulk": {"sort": "an added atom", "neighbours_A": [["Rh", 2.0], ["Rh", 2.0], ["Rh", 2.0], ["Rh", 2.0], ["Rh", 2.0], ["Rh", 2.0]], "Voronoi_volume_A3": 8.0, "Bader_charge_e": -0.59}, "farthest_that_a_host_atom_moved_A": 0.16, "with_the_guests": {"repeat's_area_A2": 91.9, "excess_volume_A3_per_A2": 0.4, "disturbed_atoms_per_nm2": 40.3, "thickness_of_their_layer_A": 6.6, "change_in_pairs_within_3.24_A_per_nm2": {"Rh–Rh": -23.9}, "shortest_distances_A": {"Rh–Rh": {"here": 2.46, "in_the_bulk": 2.69}}, "roomiest_hole's_distance_to_its_atoms_A": {"here": 2.12, "in_the_bulk": 1.9}}, "clean": {"repeat's_area_A2": 91.9, "excess_volume_A3_per_A2": 0.34, "disturbed_atoms_per_nm2": 39.2, "thickness_of_their_layer_A": 6.5, "change_in_pairs_within_3.24_A_per_nm2": {"Rh–Rh": -22.8}, "shortest_distances_A": {"Rh–Rh": {"here": 2.44, "in_the_bulk": 2.69}}, "roomiest_hole's_distance_to_its_atoms_A": {"here": 2.11, "in_the_bulk": 1.9}}}, "structure": {"repeat_in_the_plane_A": [[8.0623, 0.0, 0.0], [2.6874, 11.4019, 0.0]], "lower_crystal": {"fills_the_heights_below_A": -0.224, "vectors_A": [[-2.6874, 0.0, 0.0], [0.0, -11.4019, 0.0], [1.3437, -4.4341, 0.4479]], "atoms_A": [["Rh", 4.031, 5.701, 0.0]]}, "atoms_between_A": [["Rh", 4.031, 5.697, -0.007], ["Rh", 1.344, 5.701, 0.0], ["Rh", 6.719, 5.705, 0.007], ["Rh", 8.065, 1.27, 0.456], ["Rh", 5.373, 1.266, 0.458], ["Rh", 2.684, 1.288, 0.492], ["Rh", 6.718, 8.225, 0.848], ["Rh", 4.026, 8.224, 0.863], ["Rh", 9.403, 8.227, 0.88], ["Rh", 8.081, 3.795, 1.358], ["Rh", 2.693, 3.814, 1.374], ["Rh", 5.378, 3.802, 1.376], ["Rh", 6.725, 10.757, 1.765], ["Rh", 9.395, 10.777, 1.777], ["Rh", 4.033, 10.773, 1.779], ["Rh", 5.369, 6.324, 2.228], ["Rh", 2.678, 6.325, 2.238], ["Rh", 8.052, 6.318, 2.239], ["Rh", 6.715, 1.914, 2.706], ["Rh", 4.038, 1.898, 2.73], ["Rh", 1.351, 1.913, 2.737], ["Rh", 5.382, 8.852, 3.08], ["Rh", 8.04, 8.843, 3.093], ["Rh", 2.684, 8.861, 3.102], ["Rh", 6.758, 4.408, 3.584], ["Rh", 1.362, 4.42, 3.609], ["Rh", 4.014, 4.417, 3.618], ["Rh", 8.038, -0.008, 4.003], ["Rh", 2.707, 0.003, 4.004], ["Rh", 5.36, 0.019, 4.019], ["Rh", 4.015, 6.964, 4.447], ["Rh", 6.704, 6.969, 4.452], ["Rh", 9.429, 7.001, 4.475], ["Rh", 8.055, 2.534, 4.996], ["Rh", 5.399, 2.549, 5.015], ["Rh", 2.714, 2.544, 5.053], ["Rh", 4.043, 9.496, 5.261], ["Rh", 9.327, 9.517, 5.27], ["Rh", 6.69, 9.504, 5.345], ["Rh", 5.416, 5.092, 5.695], ["Rh", 8.086, 5.066, 5.901], ["Rh", 2.754, 5.048, 6.017], ["Rh", 1.358, 0.611, 6.127], ["Rh", 6.732, 0.62, 6.27], ["Rh", 4.064, 0.644, 6.351], ["C", 9.435, 6.458, 6.397], ["Rh", 5.262, 7.652, 6.605], ["Rh", 7.93, 7.687, 6.845], ["Rh", 2.622, 9.857, 7.296], ["Rh", 1.173, 2.941, 7.356], ["Rh", 4.062, 3.044, 7.392], ["Rh", 8.08, 10.147, 7.593], ["Rh", 5.511, 10.084, 7.653], ["Rh", 6.658, 4.09, 7.746], ["Rh", 2.501, 7.281, 7.787], ["Rh", 4.636, 5.62, 8.001], ["Rh", 6.959, 1.757, 8.476], ["Rh", 1.097, 0.368, 8.556], ["Rh", 2.44, 4.723, 8.81], ["Rh", 8.261, 6.166, 8.917], ["Rh", 6.08, 7.733, 9.043], ["Rh", 4.653, 0.768, 9.224], ["Rh", 3.821, 9.17, 9.377], ["Rh", 9.647, 10.718, 9.508], ["Rh", 2.541, 2.254, 9.618], ["Rh", 8.3, 3.681, 9.79], ["Rh", 6.074, 5.182, 10.024], ["Rh", 3.822, 6.688, 10.164], ["Rh", 9.622, 8.113, 10.212], ["Rh", 7.402, 9.652, 10.295], ["Rh", 5.208, 11.119, 10.569], ["Rh", 8.281, 1.216, 10.779], ["Rh", 6.005, 2.64, 10.805], ["Rh", 3.84, 4.132, 11.01], ["Rh", 1.574, 5.601, 11.142], ["Rh", 7.416, 7.115, 11.281], ["Rh", 5.21, 8.572, 11.487], ["Rh", 2.932, 10.045, 11.655], ["Rh", 6.045, 0.15, 11.778], ["Rh", 3.834, 1.595, 11.872], ["Rh", 1.591, 3.081, 12.05], ["Rh", 7.407, 4.551, 12.202], ["Rh", 5.182, 6.038, 12.369], ["Rh", 2.917, 7.511, 12.507], ["Rh", 8.739, 8.994, 12.608], ["Rh", 6.525, 10.478, 12.788], ["Rh", 1.592, 0.554, 12.95], ["Rh", 7.394, 2.042, 13.116], ["Rh", 5.164, 3.505, 13.232], ["Rh", 2.931, 4.985, 13.389], ["Rh", 8.749, 6.456, 13.537], ["Rh", 6.531, 7.938, 13.7], ["Rh", 4.281, 9.413, 13.849], ["Rh", 10.087, 10.896, 13.989], ["Rh", 5.165, 0.979, 14.151], ["Rh", 2.937, 2.449, 14.282], ["Rh", 8.758, 3.924, 14.44], ["Rh", 6.517, 5.405, 14.59], ["Rh", 4.267, 6.892, 14.737], ["Rh", 2.018, 8.363, 14.878], ["Rh", 7.865, 9.839, 15.045], ["Rh", 5.623, 11.311, 15.175], ["Rh", 0.686, 1.395, 15.323], ["Rh", 6.512, 2.877, 15.499], ["Rh", 4.275, 4.352, 15.632], ["Rh", 2.036, 5.827, 15.769], ["Rh", 7.86, 7.305, 15.942], ["Rh", 5.619, 8.782, 16.08], ["Rh", 3.368, 10.262, 16.217], ["Rh", 6.513, 0.346, 16.394], ["Rh", 4.272, 1.818, 16.531], ["Rh", 2.035, 3.291, 16.669], ["Rh", 7.864, 4.771, 16.83], ["Rh", 5.617, 6.251, 16.977]], "upper_crystal": {"fills_the_heights_above_A": 17.051, "vectors_A": [[8.0623, 0.0, 0.0], [2.6874, 11.4019, 0.0], [-2.2395, 1.478, 0.1493]], "atoms_A": [["Rh", 5.617, 6.251, 16.977]]}}, "run_times": ["relaxations of the guest in the boundary's holes, on the learned potential PET-MAD (224 atoms): 795 s on 32 vCPUs (AMD EPYC).", "r²SCAN relaxation of the boundary with its guest, in our DFT code (224 atoms): 680 s on 32 vCPUs (Intel Xeon).", "r²SCAN single points of the grains' perfect crystals, in our DFT code (1 atoms): 13 s on 16 vCPUs (AMD EPYC 9755).", "r²SCAN relaxation of the clean boundary, in our DFT code (222 atoms): 232 s on 32 vCPUs (Intel Xeon).", "relaxations of the guest in the perfect crystal's holes, on the learned potential PET-MAD (145 atoms): 53 s on 32 vCPUs (Intel Xeon).", "r²SCAN relaxation of the guest in the perfect crystal, in our DFT code, 3 runs (144 to 145 atoms): 11 to 31 s each on one H200.", "r²SCAN single point of the perfect supercell, in our DFT code, 2 runs (144 atoms): 12 to 71 s each on one H200.", "r²SCAN single point of the guest in the perfect crystal, in our DFT code (145 atoms): 90 s on one H200.", "PBEsol relaxation of the bulk, in our DFT code (1 atoms): 6 s on 16 vCPUs (AMD EPYC).", "PBEsol single point of the guest in the perfect crystal, in our DFT code (145 atoms): 71 s on one H200.", "PBEsol single point of the perfect supercell, in our DFT code (144 atoms): 40 s on one H200.", "RPBE relaxation of the bulk, in our DFT code (1 atoms): 6 s on 16 vCPUs (AMD EPYC).", "RPBE single point of the guest in the perfect crystal, in our DFT code (145 atoms): 49 s on one H200.", "RPBE single point of the perfect supercell, in our DFT code (144 atoms): 49 s on one H200.", "r²SCAN single point of the bicrystal with its guests, in our DFT code (224 atoms): 126 s on one H100.", "r²SCAN single points of the grains' perfect crystals, in our DFT code (1 atoms): 19 s on one H100.", "PBEsol single point of the bicrystal with its guests, in our DFT code (224 atoms): 51 s on one H100.", "PBEsol single points of the grains' perfect crystals, in our DFT code (1 atoms): 16 s on one H100.", "RPBE single point of the bicrystal with its guests, in our DFT code (224 atoms): 56 s on one H100.", "RPBE single points of the grains' perfect crystals, in our DFT code (1 atoms): 16 s on one H100.", "r²SCAN single point of the bicrystal, in our DFT code (222 atoms): 110 s on one H100.", "PBEsol single point of the bicrystal, in our DFT code (222 atoms): 60 s on one H100.", "RPBE single point of the bicrystal, in our DFT code (222 atoms): 52 s on one H100.", "r²SCAN transmission in our DFT code, 2 runs (312 to 313 atoms): 294 to 296 s each on one H100.", "PBEsol transmission in our DFT code, 2 runs (312 to 313 atoms): 257 to 260 s each on one H100.", "LAK transmission in our DFT code, 2 runs (312 to 313 atoms): 314 to 326 s each on one H100.", "r²SCAN relaxation of the boundary with its guests taken out again, in our DFT code (222 atoms): 15 s on one H100."]}